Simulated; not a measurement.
{"formula": "ZnTeO4", "space_group": "Pbcn", "property": "electronic permittivity and Born charges", "method": {"name": "HSE06 perturbation theory, with the ions held, on the structure from r²SCAN", "program": "dft", "known_error": "In our tests of HSE06 on 19 crystals without moments, the electronic permittivity was typically 2% from the measured one, and at worst 35% too low."}, "notes": ["The indices and the reflectance, at normal incidence, hold well below the gap and above the vibrations, and the polarisability is by Clausius and Mossotti's relation. A single permittivity is a mean over directions, and the single index and the reflectance follow from the mean electronic permittivity. The principal indices are listed lowest first, and the birefringence is their spread.", "Tensors have x along a and y in the plane of a and b, and a Born tensor is that of the atom at its site's listed position, with a row for each direction of the field. An element's sites are numbered in the structure's order.", "The structure's stability wasn't tested in HSE06.", "The values leave out spin–orbit coupling.", "The remaining notes are on the crystal's structure and ground state.", "The gap of an oxide of Zn, Cd, In or tetravalent Sn in r²SCAN is often half the real one."], "caution": "Some of these results are doubtful; see the notes after them.", "values": {"electronic_permittivity": 4.05, "refractive_index": 2.01, "principal_refractive_indices": [1.995, 2.013, 2.03], "birefringence": 0.036, "reflectance_below_the_gap": 0.113, "electronic_polarisability_Å3_per_formula_unit": 8.1, "electronic_permittivity_tensor": [[4.05, 0, 0], [0, 4.12, 0], [0, 0, 3.98]], "born_charges_e": [{"site": "Zn", "mean": 2.55, "tensor": [[2.36, -0.56, 0.13], [-0.11, 2.28, -0.01], [0.44, 0.24, 3.0]]}, {"site": "Te", "mean": 5.41, "tensor": [[5.61, 0, 1.29], [0, 6.46, 0], [-0.02, 0, 4.17]]}, {"site": "O1", "mean": -1.81, "tensor": [[-1.73, -0.28, 0.21], [-0.35, -1.77, -0.06], [0.29, -0.14, -1.92]]}, {"site": "O2", "mean": -2.17, "tensor": [[-2.26, 1.09, 0.23], [1.05, -2.6, -0.03], [0.22, 0.05, -1.66]]}]}, "structure": {"cell": {"a": 4.678, "b": 5.569, "c": 10.332}, "sites": [["Zn", "4a", 0, 0, 0], ["Te", "4c", 0, 0.3085, 0.25], ["O", "8d", 0.1856, 0.2836, 0.0908], ["O", "8d", 0.2424, 0.046, 0.3244]], "relaxed_in": "r²SCAN", "starting_structure": "a guess, made by putting other elements into another crystal's structure, and relaxing or resizing it with learned potentials"}, "ground_state": {"method": "r²SCAN", "program": "dft", "energy_above_hull_meV_per_atom": 0, "magnetic_order": "none"}, "notes_on_the_results": {"notes": ["Where the gap without exact exchange is narrow or closed, as it is here, HSE06's electronic permittivity can be far off."]}, "run_times": {"this_property": ["HSE06 single point (24 atoms, 36 k-points): 68 s on 16 vCPUs (Intel Xeon).", "HSE06 DFPT permittivity and Born charges with their ground state (24 atoms, 36 k-points, further k-points of its own for the field's response): 3.6 min on 32 vCPUs (Intel Xeon).", "Together these used 2.2 vCPU-hours."]}}